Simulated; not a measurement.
{"formula": "AmSn3I8", "space_group": "P3m1", "property": "magnetic ordering temperature, exchange couplings and magnons", "method": {"name": "r²SCAN+rVV10 fit to collinear orders' energies, with a classical Monte Carlo", "program": "The DFT code and UppASD 6.0.2", "known_error": "Our tests had too few crystals with such spins to give its error."}, "notes": ["These values belong to the calculated collinear order, which may well not be the real one, and another order would have others.", "The couplings are from the energies of collinear orders, with the relaxed crystal held. 6 runs were made, in cells of up to 24 atoms. The k-meshes have 24 to 49 points.", "The Curie–Weiss temperature is much rougher than an ordering temperature, and can have the wrong sign where couplings compete.", "With the same couplings, quantum spins S would have mean-field and Curie–Weiss temperatures (S + 1)/S times as large as these classical ones.", "The remaining notes are on the crystal's structure and ground state.", "Nearly all the compounds of Am from which the hull is built are copies of like elements' compounds, so a missing competing phase is likelier than usual.", "A partly filled 5f shell has several states in r²SCAN, and a calculation can end in one that is up to 0.1 eV per atom above the lowest, with another gap and another ranking of the magnetic orders. In our tests against measurement, r²SCAN bound trivalent americium too weakly, by about 0.8 eV for each Am atom, and tetravalent by 0.4. So it can make americium divalent where it really isn't.", "The ground state's moments on americium are the spins alone, without the orbital moments that spin–orbit coupling brings. In trivalent americium, the usual kind, the orbital moment cancels the spin, so americium may really have no moment.", "r²SCAN puts the filled 5f levels of americium too high and the empty ones too low, so the real gap may be much wider than r²SCAN's, as it was by 1.5 to 2 eV in our tests of three dioxides.", "The ground state's two gaps alone don't show whether spin–orbit coupling has inverted the bands.", "With spin–orbit coupling a gap in r²SCAN+rVV10 is usually too narrow, unless the bands are inverted, so it needn't be nearer the real one than the gap without.", "r²SCAN+rVV10 can choose the wrong magnetic order, or give one to a crystal that really has none."], "caution": "Some of these results are doubtful; see the notes after them.", "structure": {"cell": {"a": 4.496, "c": 28.167}, "sites": [["Am", "1a", 0, 0, 0], ["Sn", "1a", 0, 0, 0.251], ["Sn", "1b", "1/3", "2/3", 0.5], ["Sn", "1b", "1/3", "2/3", 0.7485], ["I", "1a", 0, 0, 0.4343], ["I", "1a", 0, 0, 0.6828], ["I", "1b", "1/3", "2/3", 0.1853], ["I", "1b", "1/3", "2/3", 0.933], ["I", "1c", "2/3", "1/3", 0.067], ["I", "1c", "2/3", "1/3", 0.3166], ["I", "1c", "2/3", "1/3", 0.5657], ["I", "1c", "2/3", "1/3", 0.8141]], "relaxed_in": "r²SCAN+rVV10", "starting_structure": "a guess, made by putting other elements into another crystal's structure, with its cell estimated from like compounds, by learned potentials and a fit to DFT's volumes"}, "values": {"curie_temperature_K": null}, "ground_state": {"method": "r²SCAN+rVV10", "program": "dft", "energy_above_hull_meV_per_atom": 8, "magnetic_order": "ferromagnetic", "kind_of_order_is_decided_in_this_method": false}, "notes_on_the_results": {"notes": ["Because of the f moments of Am, none of the figures below is given as a value.", "They are fitted to E = −Σ J e·e over pairs of unit vectors, so a positive J favours parallel spins. There are 2 couplings, out to 28.2 Å, which take in those of longer bonds. Of the couplings, 1 is too small to tell from none, and taken as none. The fit has no separate term for 2 bonds within that reach, the shortest at 7.79 Å, so their couplings are either missing or taken in by others. The model lacks a coupling between spins two steps apart along a row of neighbours, at 9.0 Å, which no order in a merely doubled cell can show. The fit misses the energies by 0.11 meV per spin, where those energies span 22 meV per spin. The spins are Am 7.0 μB, by the orders' net moments. Spin–orbit coupling is left out, and the functional describes the f moments of Am badly, so what follows may be far from the truth.", "The chief couplings in meV, each with the first atom's number of such neighbours: Am–Am +5.54 (6 at 4.50 Å).", "All of one atom's couplings add up to: Am +33.3 meV.", "In the model this order is stable against every small turn, so no spiral, canting or other order lies lower. But the coupling that the model lacks, two steps along a row, can turn such an order into a spiral, and usually lowers the ordering temperature. So a spiral isn't ruled out for the crystal.", "In a classical Monte Carlo (UppASD) it orders at 62 K, against 129 K in mean field. In one direction its order has next to no stiffness, since its layers or chains are hardly coupled or since couplings cancel, and a lone layer or chain of such spins never quite orders. So the Monte Carlo's figure is only an estimate: the temperature at which the order spreads across the finite sample that was simulated, or across one of its layers. Whether and where the real crystal orders would depend on its anisotropy and on quantum fluctuations, which are left out. The Curie–Weiss temperature is +129 K for these classical spins.", "Magnons, by UppASD's linear spin-wave theory without anisotropy: their band is 14 meV wide, and some spins twist almost freely, at least in one direction, so no stiffness is given for the long waves.", "The remaining notes are on the crystal's structure and ground state.", "The magnetic order is undecided, since the lowest states are too close to rank with confidence."]}, "run_times": {"this_property": ["r²SCAN+rVV10 single point, 6 runs (24 atoms, spin-polarised): from 1.8 min (24 k-points) to 6.4 min (49 k-points) on 16 vCPUs (Intel Xeon), summing to 23 min.", "UppASD, classical Heisenberg Monte Carlo temperature scan with the model's ground state and spin waves (1 spin and 3 couplings per cell, supercells of some thousands of spins): 20 s on 16 vCPUs (Intel Xeon).", "Together these used 6.1 vCPU-hours."]}}